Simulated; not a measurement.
{"material": "amorphous Ti₀.₈Zn₀.₂O₁.₈ on monolayer WS₂", "family": "amorphous insulators on monolayer channels", "design": {"channel": "WS2", "host": "Ti", "guest": "Zn", "share": 0.2, "nitrogen": 0}, "what": "one periodic stack of amorphous Ti₀.₈Zn₀.₂O₁.₈ and monolayer WS₂, with two interfaces", "formula": "Ti36W12Zn9H8O85S24", "method": "A stack is periodic, with one perfect trigonal prismatic sheet of 12 formula units between the two faces of a film of the insulator. The film was melted and quenched alone by the learned potential PET-MAD, with every mass set to 25 u, and four hydrogens on each face, which extra anions balance (two H₂O in an oxide). Restraints kept it within 21 Å, the anions apart, and each hydrogen on an anion near its face. That potential, with D3's dispersion, laid the sheet on the film and set the stack's height. Then r²SCAN+rVV10 relaxed its atoms for up to about eight steps at Γ, and r²SCAN at one other k-point lined up the sheet and the film's middle by the potentials at their atoms. The insulator's edges are medians over 6 cells of the glass alone, which PET-MAD quenched and r²SCAN relaxed. They are from PBE0 with 1/ε∞ of exact exchange, in one snapshot of PET-MAD's zero-point and 300 K vibrations. The sheet is cut from the 2H crystal, as r²SCAN+rVV10 relaxes that. Its edges are the free sheet's in HSE06, each moved as spin–orbit coupling moves r²SCAN's. The code is our DFT code, but for the crystal, the spin–orbit shifts and the glass's ε∞, which are VASP's.", "check_against_measurements": {"summary": "This method failed its check, against 20 barriers for holes by photoemission on MoS₂ and WS₂ of one or more layers. A change of insulator was 1.31 eV off (root mean square), where 0.5 was allowed and predicting no change gives 1.28. The values were 1.0 eV off, and the worst, one each of TiO₂ and ZnO, 2.5 eV. Three changes of channel on silica were 0.95 eV off, against 0.57. Six conduction edges by internal photoemission were from 0.4 eV too low to 1.4 eV too high. These figures are from before hydrogen was tethered to the anions in the melt. The channel's gap, which the barrier for electrons subtracts, is unchecked, as are the density, the permittivity and the bonds.", "properties": {}}, "caveats": ["The barriers rest on the dipoles of the film's faces, which the potential and the assumed amount of hydrogen set, and the standard errors leave that out. The potential feels no long-range field, and nothing keeps a film unpolarised. So a stack's barriers are for the film's middle, between faces whose own can differ by 2 eV. An insulator that is grown on a sheet may meet it quite differently, and its screening of the sheet's gap isn't included.", "A stack has a gap if r²SCAN gives it over 0.3 eV at its one k-point. The others are averaged in, and the mean is unsound if they are the majority.", "By our own rule, a cell is partly crystallised if its cations' strongest Bragg peak is over half a perfect crystal's. Glassy ones have 0.15 to 0.4 of it, and some lie between.", "The hybrid's gaps of these glasses can miss those of real films by about 2 eV either way. Silica's is 9.9 eV against a measured 8.9 (Afanas'ev and Stesmans, 2000).", "The quick quench leaves defects in some films, such as molecules of water, or silicon with under four anions."], "this_stack": {"electron_barrier_ev": 0.119, "hole_barrier_ev": 2.458, "r2scan_gap_at_one_k_point_ev": 1.697}, "mean_of_all_stacks": {"electron_barrier_ev": 0.301, "hole_barrier_ev": 2.275, "percent_with_a_gap": 100.0}, "partly_crystallised": false, "strongest_bragg_peak_of_the_cations": 0.22, "closest_pair_across_without_hydrogen": {"atoms": "S–O", "angstrom": 2.92}, "hydrogens_on_no_anion": 0, "oxygens_with_two_or_more_hydrogens": 0, "quench_ps": 15.0, "structure_from_learned_potential": {"lattice_angstrom": [[10.97, 0.0, 0.0], [-5.485, 9.5, 0.0], [0.0, 0.0, 25.89]], "sites_fractional": [["W", 0.1556, 0.6457, 0.0668], ["S", 0.8205, 0.3122, 0.0062], ["S", 0.8227, 0.3137, 0.127], ["W", 0.3221, 0.9785, 0.0673], ["S", 0.9892, 0.6459, 0.0062], ["S", 0.9883, 0.647, 0.1268], ["W", 0.156, 0.1467, 0.066], ["S", 0.8225, 0.8123, 0.0056], ["S", 0.8237, 0.8148, 0.1257], ["W", 0.3222, 0.4793, 0.0665], ["S", 0.9896, 0.1471, 0.0055], ["S", 0.9884, 0.1468, 0.1256], ["W", 0.4889, 0.8122, 0.0669], ["S", 0.156, 0.48, 0.006], ["S", 0.1554, 0.479, 0.127], ["W", 0.488, 0.3121, 0.0665], ["S", 0.1572, 0.9799, 0.0061], ["S", 0.1553, 0.9797, 0.1263], ["W", 0.656, 0.6461, 0.0662], ["S", 0.3232, 0.313, 0.0058], ["S", 0.3213, 0.3123, 0.1266], ["W", 0.8222, 0.9798, 0.0656], ["S", 0.4895, 0.6462, 0.0062], ["S", 0.49, 0.6455, 0.127], ["W", 0.6556, 0.1458, 0.0672], ["S", 0.3225, 0.8129, 0.0067], ["S", 0.3222, 0.8124, 0.1275], ["W", 0.8225, 0.4794, 0.0665], ["S", 0.4878, 0.144, 0.008], ["S", 0.4886, 0.1468, 0.1276], ["W", 0.9894, 0.8131, 0.0661], ["S", 0.6553, 0.4785, 0.0061], ["S", 0.655, 0.4782, 0.126], ["W", 0.9889, 0.3138, 0.0662], ["S", 0.6543, 0.9796, 0.0063], ["S", 0.6566, 0.9794, 0.127], ["O", 0.6907, 0.6482, 0.6156], ["O", 0.1246, 0.0481, 0.6728], ["Ti", 0.1874, 0.2177, 0.3847], ["Ti", 0.727, 0.8784, 0.7493], ["O", 0.1307, 0.8548, 0.4239], ["Ti", 0.6737, 0.722, 0.4425], ["Ti", 0.3447, 0.5444, 0.4597], ["O", 0.6757, 0.8323, 0.5681], ["O", 0.1863, 0.65, 0.5787], ["Ti", 0.0449, 0.7053, 0.5941], ["O", 0.0344, 0.6832, 0.5195], ["O", 0.333, 0.7835, 0.7969], ["O", 0.7741, 0.5904, 0.4408], ["O", 0.1846, 0.6953, 0.3227], ["O", 0.6593, 0.7477, 0.3738], ["Ti", 0.5934, 0.1602, 0.3834], ["O", 0.7828, 0.1202, 0.3059], ["Ti", 0.9688, 0.5446, 0.7206], ["O", 0.2925, 0.9917, 0.7395], ["O", 0.2435, 0.548, 0.6773], ["Zn", 0.9618, 0.7427, 0.4617], ["Zn", 0.553, 0.5572, 0.6724], ["O", 0.5467, 0.5822, 0.2933], ["O", 0.3719, 0.5759, 0.5281], ["O", 0.9119, 0.396, 0.5072], ["Zn", 0.1825, 0.2533, 0.2481], ["O", 0.8984, 0.0237, 0.5868], ["O", 0.3496, 0.6208, 0.384], ["Ti", 0.2722, 0.5445, 0.61], ["O", 0.0778, 0.0557, 0.2263], ["O", 0.0926, 0.2415, 0.8369], ["Ti", 0.2679, 0.329, 0.8045], ["Ti", 0.1549, 0.5722, 0.3806], ["O", 0.4758, 0.0926, 0.8221], ["O", 0.4215, 0.339, 0.5099], ["O", 0.6353, 0.4719, 0.7134], ["O", 0.99, 0.1301, 0.399], ["O", 0.5481, 0.9948, 0.5416], ["Ti", 0.5388, 0.9471, 0.4673], ["O", 0.9669, 0.7695, 0.2838], ["Ti", 0.0405, 0.2148, 0.5823], ["O", 0.7797, 0.3065, 0.3678], ["O", 0.3755, 0.8198, 0.7062], ["O", 0.1183, 0.4076, 0.5676], ["O", 0.577, 0.1374, 0.7215], ["O", 0.658, 0.013, 0.6378], ["O", 0.6605, 0.3564, 0.5221], ["O", 0.2366, 0.3574, 0.4515], ["Ti", 0.0817, 0.5352, 0.518], ["O", 0.473, 0.1067, 0.333], ["O", 0.8468, 0.893, 0.684], ["O", 0.0392, 0.1621, 0.5055], ["O", 0.7409, 0.6507, 0.2216], ["Ti", 0.7139, 0.5662, 0.7753], ["Ti", 0.8126, 0.1979, 0.6653], ["Zn", 0.356, 0.8645, 0.2967], ["Ti", 0.4651, 0.9873, 0.77], ["O", 0.895, 0.6151, 0.7653], ["O", 0.9793, 0.8324, 0.5927], ["O", 0.821, 0.0977, 0.7172], ["O", 0.5047, 0.5302, 0.4277], ["Zn", 0.2247, 0.8602, 0.6838], ["O", 0.2405, 0.8928, 0.6098], ["Ti", 0.4648, 0.5582, 0.357], ["O", 0.0517, 0.6833, 0.672], ["O", 0.2558, 0.1421, 0.4321], ["O", 0.2009, 0.2082, 0.579], ["O", 0.3327, 0.3754, 0.3512], ["O", 0.8402, 0.365, 0.7001], ["O", 0.9258, 0.9913, 0.7737], ["O", 0.6962, 0.7202, 0.7842], ["Ti", 0.788, 0.3583, 0.5655], ["Zn", 0.3524, 0.8519, 0.5619], ["Ti", 0.2863, 0.1476, 0.7182], ["O", 0.2276, 0.0333, 0.5185], ["O", 0.4316, 0.7436, 0.6065], ["Zn", 0.1757, 0.0244, 0.5974], ["O", 0.5471, 0.2467, 0.9072], ["Ti", 0.7409, 0.6895, 0.2895], ["Ti", 0.931, 0.3078, 0.3056], ["O", 0.8005, 0.8807, 0.2952], ["Ti", 0.9889, 0.6313, 0.3108], ["O", 0.0761, 0.3997, 0.3578], ["O", 0.6303, 0.0042, 0.3957], ["O", 0.8415, 0.2163, 0.583], ["O", 0.644, 0.4348, 0.8244], ["Ti", 0.2844, 0.6241, 0.7465], ["O", 0.1026, 0.5438, 0.7614], ["O", 0.7514, 0.0507, 0.4889], ["Ti", 0.276, 0.9731, 0.4593], ["O", 0.176, 0.5663, 0.4557], ["Ti", 0.2425, 0.2126, 0.5012], ["O", 0.1597, 0.2185, 0.7426], ["Ti", 0.4877, 0.2725, 0.8442], ["O", 0.3619, 0.329, 0.8635], ["Ti", 0.5157, 0.8431, 0.6632], ["Ti", 0.9073, 0.0544, 0.4595], ["O", 0.8958, 0.5213, 0.5975], ["Ti", 0.5914, 0.4284, 0.4772], ["O", 0.6695, 0.2657, 0.6259], ["Ti", 0.7182, 0.0231, 0.5638], ["Ti", 0.8259, 0.8383, 0.6161], ["O", 0.9306, 0.4676, 0.2781], ["O", 0.3852, 0.2565, 0.7763], ["O", 0.5471, 0.7771, 0.4632], ["Zn", 0.3438, 0.1366, 0.2924], ["O", 0.1669, 0.1067, 0.3288], ["O", 0.9806, 0.5784, 0.3842], ["O", 0.7721, 0.558, 0.3301], ["O", 0.635, 0.6064, 0.5118], ["O", 0.4786, 0.076, 0.4425], ["O", 0.8595, 0.8661, 0.4607], ["O", 0.4204, 0.2358, 0.6696], ["O", 0.0061, 0.2321, 0.6552], ["O", 0.4197, 0.5038, 0.6159], ["O", 0.3346, 0.5117, 0.7797], ["O", 0.6075, 0.9303, 0.7728], ["O", 0.2935, 0.9628, 0.2543], ["O", 0.5973, 0.3371, 0.4143], ["Ti", 0.6828, 0.9426, 0.3307], ["O", 0.0441, 0.2959, 0.2616], ["Ti", 0.5513, 0.6395, 0.5654], ["Ti", 0.0001, 0.0944, 0.7056], ["O", 0.5759, 0.7412, 0.6977], ["O", 0.3712, 0.2933, 0.2491], ["Ti", 0.7785, 0.4695, 0.3875], ["Zn", 0.0051, 0.9639, 0.2922], ["O", 0.5214, 0.8583, 0.3], ["O", 0.3434, 0.849, 0.4845], ["Ti", 0.6027, 0.2884, 0.6859], ["H", 0.2004, 0.9138, 0.2396], ["H", 0.6488, 0.5971, 0.2063], ["H", 0.4322, 0.3836, 0.2653], ["H", 0.001, 0.0397, 0.204], ["H", 0.2967, 0.7633, 0.8315], ["H", 0.5728, 0.1751, 0.91], ["H", 0.0971, 0.2399, 0.8741], ["H", 0.9583, 0.0596, 0.8019]]}, "structure_after_r2scan": {"lattice_angstrom": [[10.97, 0.0, 0.0], [-5.485, 9.5, 0.0], [0.0, 0.0, 25.89]], "sites_fractional": [["W", 0.0872, 0.6043, 0.0637], ["S", 0.7541, 0.2712, 0.0035], ["S", 0.7542, 0.2716, 0.1247], ["W", 0.2538, 0.9372, 0.0642], ["S", 0.9203, 0.6038, 0.0029], ["S", 0.9211, 0.6051, 0.1242], ["W", 0.0874, 0.1041, 0.0638], ["S", 0.7535, 0.7711, 0.0025], ["S", 0.7546, 0.7736, 0.1234], ["W", 0.2539, 0.438, 0.0638], ["S", 0.9216, 0.1056, 0.003], ["S", 0.9199, 0.1039, 0.124], ["W", 0.4206, 0.7712, 0.0639], ["S", 0.0874, 0.4378, 0.0031], ["S", 0.0875, 0.4381, 0.1246], ["W", 0.4202, 0.2709, 0.0642], ["S", 0.0881, 0.9379, 0.003], ["S", 0.0861, 0.9357, 0.1239], ["W", 0.5874, 0.6052, 0.0637], ["S", 0.2542, 0.271, 0.0032], ["S", 0.253, 0.2712, 0.1245], ["W", 0.7537, 0.9383, 0.063], ["S", 0.4205, 0.6046, 0.0031], ["S", 0.4207, 0.6047, 0.1245], ["W", 0.587, 0.1048, 0.0641], ["S", 0.2541, 0.7713, 0.0033], ["S", 0.2538, 0.7704, 0.1247], ["W", 0.7541, 0.438, 0.0638], ["S", 0.419, 0.1035, 0.0041], ["S", 0.4203, 0.1044, 0.125], ["W", 0.9202, 0.7708, 0.0632], ["S", 0.5867, 0.4377, 0.0034], ["S", 0.5872, 0.4382, 0.1242], ["W", 0.921, 0.2717, 0.0639], ["S", 0.5863, 0.9384, 0.003], ["S", 0.5877, 0.9379, 0.1243], ["O", 0.7086, 0.66, 0.6166], ["O", 0.1424, 0.0585, 0.6737], ["Ti", 0.2036, 0.2308, 0.3838], ["Ti", 0.7474, 0.8886, 0.75], ["O", 0.1489, 0.8658, 0.4245], ["Ti", 0.6919, 0.7372, 0.4438], ["Ti", 0.3627, 0.5572, 0.4609], ["O", 0.6949, 0.8437, 0.5683], ["O", 0.2077, 0.6652, 0.5787], ["Ti", 0.0657, 0.7189, 0.5944], ["O", 0.0513, 0.696, 0.5203], ["O", 0.353, 0.7959, 0.7982], ["O", 0.7909, 0.6043, 0.4405], ["O", 0.2035, 0.7069, 0.3248], ["O", 0.6757, 0.7708, 0.3767], ["Ti", 0.6106, 0.1691, 0.3837], ["O", 0.8027, 0.1275, 0.3087], ["Ti", 0.9867, 0.5565, 0.7216], ["O", 0.3103, 0.0029, 0.7406], ["O", 0.2644, 0.5629, 0.6784], ["Zn", 0.9788, 0.7559, 0.4622], ["Zn", 0.5692, 0.5659, 0.6733], ["O", 0.5697, 0.595, 0.2949], ["O", 0.3888, 0.5864, 0.5298], ["O", 0.9281, 0.4041, 0.507], ["Zn", 0.2012, 0.2637, 0.2476], ["O", 0.9169, 0.0349, 0.5865], ["O", 0.3668, 0.6332, 0.386], ["Ti", 0.2908, 0.5572, 0.6108], ["O", 0.0907, 0.0684, 0.226], ["O", 0.109, 0.2418, 0.8367], ["Ti", 0.2874, 0.3398, 0.8059], ["Ti", 0.1717, 0.5837, 0.3824], ["O", 0.4951, 0.1051, 0.8215], ["O", 0.4391, 0.351, 0.5096], ["O", 0.6518, 0.4822, 0.7148], ["O", 0.0058, 0.1416, 0.3992], ["O", 0.5657, 0.006, 0.5433], ["Ti", 0.5575, 0.9606, 0.4679], ["O", 0.9865, 0.7798, 0.2841], ["Ti", 0.0582, 0.2267, 0.5824], ["O", 0.795, 0.3175, 0.3676], ["O", 0.3929, 0.8329, 0.7068], ["O", 0.1346, 0.4206, 0.5694], ["O", 0.596, 0.1476, 0.7207], ["O", 0.6795, 0.0233, 0.6398], ["O", 0.6813, 0.3756, 0.5235], ["O", 0.2548, 0.3703, 0.4516], ["Ti", 0.0965, 0.5458, 0.5194], ["O", 0.4849, 0.1093, 0.3341], ["O", 0.8621, 0.9069, 0.6846], ["O", 0.0575, 0.1782, 0.5057], ["O", 0.7585, 0.6362, 0.2194], ["Ti", 0.7312, 0.5756, 0.7766], ["Ti", 0.8306, 0.2093, 0.667], ["Zn", 0.375, 0.8811, 0.2993], ["Ti", 0.4825, 0.9982, 0.7702], ["O", 0.9124, 0.6262, 0.7664], ["O", 0.9977, 0.8438, 0.5944], ["O", 0.8441, 0.1156, 0.72], ["O", 0.5247, 0.545, 0.4276], ["Zn", 0.2403, 0.8715, 0.6848], ["O", 0.258, 0.9049, 0.6105], ["Ti", 0.4833, 0.573, 0.3578], ["O", 0.0694, 0.6937, 0.6726], ["O", 0.2715, 0.1539, 0.4318], ["O", 0.2188, 0.221, 0.5793], ["O", 0.3497, 0.3908, 0.3515], ["O", 0.857, 0.3779, 0.7003], ["O", 0.9468, 0.003, 0.7744], ["O", 0.7156, 0.7308, 0.7854], ["Ti", 0.8068, 0.3688, 0.5658], ["Zn", 0.3715, 0.8645, 0.5626], ["Ti", 0.3036, 0.1587, 0.7192], ["O", 0.2439, 0.0456, 0.5183], ["O", 0.4523, 0.7562, 0.6079], ["Zn", 0.1985, 0.0403, 0.598], ["O", 0.5606, 0.2485, 0.908], ["Ti", 0.7612, 0.6935, 0.2846], ["Ti", 0.9492, 0.3171, 0.3077], ["O", 0.8137, 0.8828, 0.2931], ["Ti", 0.0086, 0.6417, 0.3114], ["O", 0.0923, 0.4095, 0.361], ["O", 0.6454, 0.0147, 0.3966], ["O", 0.8586, 0.2263, 0.5838], ["O", 0.6638, 0.4445, 0.8259], ["Ti", 0.3037, 0.6362, 0.7477], ["O", 0.1213, 0.5563, 0.7621], ["O", 0.7682, 0.0631, 0.4897], ["Ti", 0.2942, 0.9866, 0.4595], ["O", 0.194, 0.5783, 0.4577], ["Ti", 0.26, 0.2259, 0.5002], ["O", 0.1798, 0.2334, 0.7425], ["Ti", 0.5062, 0.2832, 0.8459], ["O", 0.3819, 0.3421, 0.8646], ["Ti", 0.5353, 0.8536, 0.6654], ["Ti", 0.9253, 0.0686, 0.4599], ["O", 0.9224, 0.5293, 0.5976], ["Ti", 0.6099, 0.4418, 0.4771], ["O", 0.6855, 0.276, 0.6259], ["Ti", 0.7359, 0.0338, 0.5648], ["Ti", 0.8441, 0.8505, 0.6165], ["O", 0.9491, 0.4766, 0.2799], ["O", 0.4022, 0.2671, 0.7779], ["O", 0.5628, 0.7885, 0.4657], ["Zn", 0.3623, 0.1483, 0.2921], ["O", 0.183, 0.1193, 0.3284], ["O", 0.9973, 0.5899, 0.3853], ["O", 0.7892, 0.568, 0.3297], ["O", 0.6513, 0.6188, 0.5123], ["O", 0.4991, 0.0919, 0.4441], ["O", 0.8783, 0.8804, 0.4623], ["O", 0.437, 0.2468, 0.6705], ["O", 0.0228, 0.241, 0.6556], ["O", 0.4364, 0.5142, 0.6169], ["O", 0.3524, 0.522, 0.7808], ["O", 0.6251, 0.9403, 0.7704], ["O", 0.3092, 0.9735, 0.2552], ["O", 0.6153, 0.3495, 0.415], ["Ti", 0.6998, 0.9469, 0.3314], ["O", 0.0659, 0.3086, 0.2651], ["Ti", 0.5687, 0.6508, 0.5665], ["Ti", 0.0197, 0.1077, 0.7067], ["O", 0.5918, 0.7478, 0.6994], ["O", 0.3909, 0.3069, 0.25], ["Ti", 0.7955, 0.4816, 0.3874], ["Zn", 0.0205, 0.9736, 0.2915], ["O", 0.5364, 0.8654, 0.3022], ["O", 0.3619, 0.8636, 0.4848], ["Ti", 0.6203, 0.2988, 0.6862], ["H", 0.2179, 0.9238, 0.2391], ["H", 0.6725, 0.5585, 0.2057], ["H", 0.4501, 0.3971, 0.2667], ["H", 0.0129, 0.0542, 0.2044], ["H", 0.3099, 0.7766, 0.8318], ["H", 0.582, 0.174, 0.9117], ["H", 0.1102, 0.2391, 0.8739], ["H", 0.9821, 0.0729, 0.8025]]}, "definitions": "The barrier for holes is the channel's valence edge less the insulator's, and that for electrons is the insulator's conduction edge less the channel's. By our own rule, the glass's valence edge passes over one filled level for every 20 anions, which in oxides usually puts it 0.2 to 0.7 eV under the highest, and with nitrogen can put it further. Its conduction edge passes over up to as many empty levels that are spread over fewer than ten atoms.", "run_times": ["r²SCAN and HSE06 on the channel in our DFT code, 2 runs (3 to 12 atoms): 22 to 28 s each on 16 vCPUs (AMD EPYC, Intel Xeon).", "melt, quench and vibrations of the glass with PET-MAD, 6 runs (112 atoms): 2,624 to 3,456 s each on 4 vCPUs (AMD EPYC).", "r²SCAN relaxation of the glass in our DFT code, 6 runs (112 atoms): 181 to 658 s each on 16 vCPUs (AMD EPYC, Intel Xeon).", "levels of the glass in our DFT code, once with HSE06 and twice with dielectric-dependent PBE0, 6 runs (112 atoms): 344 to 886 s each on 16 vCPUs (AMD EPYC, Intel Xeon).", "melt and quench of the film with PET-MAD, 16 runs (138 atoms): 922 to 3,727 s each on 4 vCPUs (AMD EPYC, Intel Xeon).", "relaxation of the sheet on the film with PET-MAD and D3, 16 runs (174 atoms): 472 to 1,337 s each on 4 vCPUs (AMD EPYC).", "r²SCAN+rVV10 relaxation of the stack in our DFT code, 15 runs (174 atoms): 68 to 162 s each on 16 vCPUs (AMD EPYC, Intel Xeon).", "r²SCAN+rVV10 relaxation of the stack in our DFT code, with no result as it stopped with an error, 2 runs: 133 to 184 s each on 16 vCPUs (AMD EPYC)."]}